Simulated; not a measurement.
{"formula": "YAl3C3", "space_group": "P6_3/mmc", "property": "band gap", "method": {"name": "HSE06, without phonons or spin–orbit coupling, but for the values that name the coupling", "program": "dft"}, "values": {"band_gap_eV": 0.6, "gap_type": "indirect", "valence_top_at": "Γ", "conduction_bottom_at": "M", "least_direct_gap_eV": 1.71, "least_direct_gap_at": "M", "band_gap_with_spin_orbit_eV": 0.6}, "structure": {"cell": {"a": 3.421, "c": 17.275}, "sites": [["Y", "2a", 0, 0, 0], ["Al", "2c", "1/3", "2/3", 0.25], ["Al", "4f", "1/3", "2/3", 0.6342], ["C", "2d", "1/3", "2/3", 0.75], ["C", "4f", "1/3", "2/3", 0.0935]], "relaxed_in": "r²SCAN", "starting_structure": "a calculated one from the Materials Project"}, "ground_state": {"method": "r²SCAN", "program": "dft", "energy_above_hull_meV_per_atom": 0, "band_gap_eV": 0.22, "magnetic_order": "none"}, "notes_on_the_results": {"notes": ["Spin–orbit coupling doesn't change the gap in r²SCAN on this structure, and so is taken not to change HSE06's."], "on_the_method": {"known_error": "In our tests on 27 semiconductors to which it gave under 1 eV, HSE06 missed the measured gap by 0.2 eV on average."}}, "run_times": {"this_property": ["HSE06 single point (14 atoms, 128 k-points): 22 s on 16 vCPUs (AMD EPYC).", "r²SCAN+SOC single point with band energies (14 atoms, 128 k-points, with a search for the band edges): 38 s on 16 vCPUs (AMD EPYC).", "Together these used 16 vCPU-minutes.", "Of these, the runs added for a study of the band edges with spin–orbit coupling used 10 vCPU-minutes."]}}